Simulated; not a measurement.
{"formula": "Mg4MnPt5", "space_group": "P4/mmm", "property": "altermagnetism and spin splitting", "method": {"name": "r²SCAN", "program": "dft", "known_error": "Its classing of a given order agreed with a second analysis for all 137 antiferromagnets in our tests, so it is as sure as the calculated order and structure."}, "notes": ["In the calculated order, spins are opposed in all of the Mn–Mn pairs at 2.94 Å and in none at 4.16 Å. The real crystal's pattern can be another.", "The values leave out spin–orbit coupling.", "The remaining notes are on the crystal's structure and ground state.", "r²SCAN can give a metal moments that are too large, or that the real one lacks, and can choose the wrong order."], "structure": {"cell": {"a": 2.944, "c": 17.693}, "sites": [["Mg", "2g", 0, 0, 0.1993], ["Mg", "2g", 0, 0, 0.3997], ["Mn", "1a", 0, 0, 0], ["Pt", "1d", 0.5, 0.5, 0.5], ["Pt", "2h", 0.5, 0.5, 0.0981], ["Pt", "2h", 0.5, 0.5, 0.2995]], "relaxed_in": "r²SCAN", "starting_structure": "a calculated one from the Alexandria database"}, "values": {"is_altermagnet": false, "largest_spin_moment_within_a_sphere_μB": 4.09}, "ground_state": {"method": "r²SCAN", "program": "dft", "energy_above_hull_meV_per_atom": 10, "magnetic_order": "antiferromagnetic"}, "notes_on_the_results": {"notes": ["It isn't an altermagnet, since a translation takes one spin's atoms to the other's, which makes the two spins' bands the same at every k-point. None of the orders that were searched is one."]}}